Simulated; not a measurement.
{"formula": "CaMgSi2O6", "space_group": "C2/c", "property": "surface energy and band edges", "of": {"face": "(1 1 0)", "termination": "O, with Mg at 0.41 Å beneath it as cut"}, "method": {"name": "r²SCAN on a slab, with HSE06 for the band edges that are marked so", "program": "dft", "known_error": "In our tests on ten faces, ionisation energies were on average 0.4 eV off in HSE06 and 0.8 in r²SCAN, and up to 1.1 and 1.7 too low (MgO), and seven faces' affinities 0.3 and 0.4 eV off on average, and up to 0.9 and 1.2; the surface energy is untested."}, "notes": ["The band edges are the crystal's own, and leave out the face's states in the gap.", "The cut breaks 11.8 Mg–O (2.06 to 2.12 Å) and 5.9 Ca–O (2.35 Å) bonds per nm², for the two new faces together.", "The slab is bare and stoichiometric. A learned potential (PET-OMat) chose its cut and starting positions, from which r²SCAN relaxed it, with its middle held. A reconstruction may have been missed.", "The remaining notes are on the crystal's structure and ground state.", "The gap in r²SCAN is typically 20 to 30% too narrow, by our tests."], "caution": "The crystal's structure or ground state is in some doubt; see the notes after the results.", "values": {"surface_energy_J_per_m2": 1.07, "ionisation_energy_eV": 7.74, "electron_affinity_eV": 1.78, "ionisation_energy_hse06_eV": 8.55, "electron_affinity_hse06_eV": 1.54, "gap_at_face_eV": 5.15, "filled_surface_states_above_valence_top_eV": 0.43, "empty_surface_states_below_conduction_bottom_eV": 0.38, "tensile_surface_stress_averaged_over_directions_N_per_m": 1.2, "outer_atoms_move_out_from_slab_middle_A": {"O": 0.04}}, "structure": {"cell": {"a": 9.759, "b": 8.907, "c": 5.26, "beta": 105.98}, "sites": [["Ca", "4e", 0, 0.1993, 0.25], ["Mg", "4e", 0, 0.5913, 0.25], ["Si", "8f", 0.2136, 0.0935, 0.7691], ["O", "8f", 0.1157, 0.4123, 0.1425], ["O", "8f", 0.1382, 0.2505, 0.6798], ["O", "8f", 0.1494, 0.0174, 0.0028]], "relaxed_in": "r²SCAN", "starting_structure": "a measured one from the Crystallography Open Database", "slab": {"atoms": 60, "thickness_A": 19.4, "surface_cell": {"a": 5.26, "b": 6.61, "gamma": 78.3}}}, "ground_state": {"method": "r²SCAN", "program": "dft", "energy_above_hull_meV_per_atom": 0, "magnetic_order": "none"}, "notes_on_the_results": {"notes": ["Another cut of this face gives 1.15 J/m².", "The remaining notes are on the crystal's structure and ground state.", "Learned potentials relaxed some other structures of this formula and put them higher, and DFT didn't calculate them, so one may still be lower."]}, "run_times": {"this_property": ["The learned potential PET-OMat, first guess at the structure, which DFT may not use (20 atoms): 9 s on 4 vCPUs (Intel Xeon).", "The learned potential PET-OMat, screening and relaxations of candidate slabs, 4 runs: from 4.4 min (at most 200 atoms, 2 faces) to 17 min (at most 128 atoms, 14 faces) on 16 vCPUs, summing to 33 min.", "r²SCAN relaxation in a fixed cell, 2 runs (40 atoms, 12 k-points, cell with vacuum, 6 steps): 3 to 4 s each on one H100 GPU.", "r²SCAN relaxation in a fixed cell (60 atoms, 8 k-points, cell with vacuum, 7 steps): 1.8 min on 4 vCPUs (Intel Xeon 6975P-C).", "r²SCAN single point, 5 runs: from 12 s (20 atoms, 4×4×4 k-mesh) to 86 s (60 atoms, 12 k-points, cell with vacuum) on 4 vCPUs, summing to 2.9 min.", "r²SCAN relaxation in a fixed cell, 5 runs (cell with vacuum): from 14 s (60 atoms, 9 k-points, 5 steps) to 39 s (100 atoms, 8 k-points, 5 steps) on 16 vCPUs, summing to 2.2 min.", "r²SCAN single point, 5 runs (cell with vacuum): from 10 s (60 atoms, 6 k-points) to 46 s (80 atoms, 16 k-points) on 16 vCPUs (Intel Xeon), summing to 2.1 min.", "r²SCAN single point, 5 runs: from 9 s (20 atoms, 80 k-points) to 2.4 min (100 atoms, 12 k-points, cell with vacuum) on 4 vCPUs, summing to 4.2 min.", "r²SCAN single point with band energies, 3 runs (cell with vacuum): from 34 s (60 atoms, 16 k-points, bands at 29 k-points) to 87 s (80 atoms, 16 k-points, bands at 20 k-points) on 16 vCPUs (AMD EPYC), summing to 3.0 min.", "r²SCAN single point with band energies, 2 runs (20 atoms, bands at 1 k-point): 5 s (30 k-points) and 5 s (36 k-points) on 4 vCPUs (AMD EPYC).", "r²SCAN single point with band energies (60 atoms, 16 k-points, bands at 29 k-points, cell with vacuum): 4 s on one H100 GPU.", "HSE06 single point, 5 runs: from 21 s (20 atoms, 30 k-points) to 92 s (60 atoms, 6 k-points, cell with vacuum) on 16 vCPUs, summing to 4.2 min.", "Together these used 13 vCPU-hours and 11 s of an H100.", "These runs were for 4 cuts of its faces together."]}}